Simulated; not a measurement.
{"formula": "La2NiZn5", "space_group": "Cmcm", "property": "Bader charges", "method": {"name": "r²SCAN, with Bader's analysis of the density", "program": "our DFT code", "known_error": "In our tests on over 100 crystals, our DFT code's and VASP's mean charges of an element differed by 0.01 e in the median, and by about 0.3 e at most, in perchlorates, where our DFT code's match a calculation with all the electrons."}, "notes": ["Sites are numbered by element in the order of the structure's list, and are given only where an element's atoms differ by 0.05 e or more.", "A Bader charge is not an oxidation state: in a salt it's usually smaller, and in an alloy it also counts how the atoms share the space.", "Our own script averages the atoms' charges, and gives any maximum of the density on a bond between two like atoms of a non-metal or metalloid to those atoms.", "Electrons between the atoms, as in an electride, count as an atom's unless the density has a maximum there."], "values": {"mean_charges_e": {"La": 1.39, "Ni": -0.9, "Zn": -0.38}, "charges_of_unlike_sites_e": {"La1": 1.44, "La2": 1.34, "Zn1": -0.24, "Zn2": -0.4, "Zn3": -0.42}, "mean_basin_volumes_Å3": {"La": 22.9, "Ni": 21.4, "Zn": 18.2}}, "structure": {"cell": {"a": 4.347, "b": 16.143, "c": 9.005}, "sites": [["La", "4a", 0, 0, 0], ["La", "4c", 0, 0.1911, 0.25], ["Ni", "4c", 0, 0.5595, 0.25], ["Zn", "4c", 0, 0.4063, 0.25], ["Zn", "8f", 0, 0.1878, 0.6115], ["Zn", "8f", 0, 0.3497, 0.5167]], "relaxed_in": "r²SCAN", "starting_structure": "a calculated one from the Alexandria database"}, "ground_state": {"method": "r²SCAN", "program": "our DFT code", "energy_above_hull_meV_per_atom": 74, "magnetic_order": "none"}, "run_times": {"this_property": ["Our DFT code, r²SCAN single point with Bader charges (16 atoms, 270 k-points): 38 s on 16 vCPUs (Intel Xeon)."]}}